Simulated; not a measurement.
{"formula": "Ba3Cr2MoO9", "space_group": "P6_3/mmc", "property": "dielectric response", "method": {"name": "r²SCAN+U (U = 1 eV on Cr and 2.7 eV on Mo) finite displacements for the vibrations and the Born charges, by forces and Berry phases, and HSE06 perturbation theory for the electronic permittivity, at 0 K, in its magnetic order and averaged over that order's domains", "program": "dft", "known_error": "In our tests of this method on magnetic insulators in which HSE06 gave a value, most of them with a U, the electronic permittivity was typically 5% from the measured one (12 crystals, whose mean errors reached 10%), and the static one typically 7% (15, many measured at room temperature, whose mean errors reached 21%)."}, "notes": ["The indices and the reflectance, at normal incidence, hold well below the gap and above the vibrations, and the polarisability is by Clausius and Mossotti's relation. A single permittivity is a mean over directions, and the single index and the reflectance follow from the mean electronic permittivity. The principal indices are listed lowest first, and the birefringence is their spread.", "Tensors have x along a and y in the plane of a and b, and a Born tensor is that of the atom at its site's listed position, with a row for each direction of the field. An element's sites are numbered in the structure's order.", "The listed frequencies are harmonic, at Γ and transverse, with each degenerate set given once. Stability away from Γ wasn't calculated.", "The remaining notes are on the crystal's structure and ground state.", "In our tests on oxides, the gap in r²SCAN with a U missed measured ones by 0.5 eV on average, and was about as often too wide as too narrow.", "r²SCAN+U can choose the wrong magnetic order, or give one to a crystal that really has none."], "caution": "Some of these results are doubtful; see the notes after them.", "values": {"static_permittivity": 19.3, "electronic_permittivity": 5.26, "ionic_permittivity": 14.1, "refractive_index": 2.29, "principal_refractive_indices": [2.269, 2.269, 2.343], "birefringence": 0.073, "reflectance_below_the_gap": 0.154, "electronic_polarisability_Å3_per_formula_unit": 27.6, "static_permittivity_tensor": [[18.1, 0, 0], [0, 18.1, 0], [0, 0, 21.7]], "electronic_permittivity_tensor": [[5.15, 0, 0], [0, 5.15, 0], [0, 0, 5.49]], "born_charges_e": [{"site": "Ba1", "mean": 2.8, "tensor": [[2.6, 0, 0], [0, 2.6, 0], [0, 0, 3.2]]}, {"site": "Ba2", "mean": 2.97, "tensor": [[3.13, 0, 0], [0, 3.13, 0], [0, 0, 2.66]]}, {"site": "Cr", "mean": 3.18, "tensor": [[2.77, 0, 0], [0, 2.77, 0], [0, 0, 4.0]]}, {"site": "Mo", "mean": 8.37, "tensor": [[8.42, 0, 0], [0, 8.42, 0], [0, 0, 8.28]]}, {"site": "O1", "mean": -2.48, "tensor": [[-1.69, 0, 0], [0, -2.76, 0], [0, 0, -2.98]]}, {"site": "O2", "mean": -2.68, "tensor": [[-1.64, 0, 0], [0, -3.74, -1.54], [0, -1.44, -2.65]]}], "infrared_active_frequencies_cm-1": [95, 114, 137, 150, 226, 272, 306, 368, 370, 399, 474, 513, 573, 666], "permittivity_that_each_adds": [0.21, 0.0, 2.12, 3.7, 0.1, 0.02, 0.01, 3.04, 2.27, 0.25, 0.72, 1.4, 0.16, 0.07], "other_optical_frequencies_cm-1": [72, 73, 96, 101, 104, 110, 124, 130, 149, 156, 159, 175, 188, 199, 202, 207, 211, 261, 295, 298, 300, 309, 313, 361, 365, 384, 400, 425, 431, 433, 435, 437, 440, 453, 527, 552, 568, 578, 609, 628, 630, 709, 756, 756], "highest_polar_longitudinal_frequency_cm-1": 724}, "structure": {"cell": {"a": 5.702, "c": 13.992}, "sites": [["Ba", "2b", 0, 0, 0.25], ["Ba", "4f", "1/3", "2/3", 0.1007], ["Cr", "4f", "1/3", "2/3", 0.6597], ["Mo", "2a", 0, 0, 0], ["O", "6h", 0.5162, 0.0324, 0.25], ["O", "12k", 0.1608, 0.3216, 0.5783]], "relaxed_in": "r²SCAN+U (U = 1 eV on Cr and 2.7 eV on Mo)", "starting_structure": "a calculated one from the Materials Project"}, "ground_state": {"method": "r²SCAN+U", "program": "dft", "energy_above_hull_meV_per_atom": 0, "magnetic_order": "antiferromagnetic"}, "notes_on_the_results": {"notes": ["Perturbation theory here doesn't take r²SCAN with spin, so the electronic permittivity is HSE06's, on the same structure. The field's k-mesh was a little too coarse. So HSE06's response is corrected by half of the change that PBEsol+U shows from that mesh to a converged one, since HSE06's electronic permittivity changed by about that share in our tests. Uncorrected, the mean electronic permittivity is 5.21.", "Of the 14.1 that the ions add to the mean permittivity, 3.70 comes from the vibration at 150 cm⁻¹ (kinetic energy 49% Ba, 25% O and 16% Mo), 3.04 from that at 369 cm⁻¹ (59% O and 38% Mo) and 2.27 from that at 370 cm⁻¹ (56% O, 29% Mo and 14% Cr). The lowest vibration that adds 0.1 or more is at 95 cm⁻¹ (84% Ba), and adds 0.21. The polar vibrations' mean frequency, weighted by what each adds and taken over inverse squares, is 199 cm⁻¹.", "The lowest optical vibration's kinetic energy is 59% Ba, 19% Mo and 15% O, and the highest one's 99% O.", "The structure's symmetry forbids piezoelectricity.", "For comparison, the crystal was relaxed again and calculated wholly in PBEsol, with a U of 2.8 eV on Cr and 4.38 eV on Mo. Its volume there is 2.1% smaller. That gives a mean electronic permittivity of 6.70 and a static one of 21.2, with the lowest vibration at 71 cm⁻¹. That relaxation, and any run in PBEsol with phonons or Berry phases, count in this record's times, but not in its values."]}, "run_times": {"this_property": ["r²SCAN+U finite-difference Γ-point phonons with their ground state (60 atoms, 24 k-points, spin-polarised): 2.3 h on 16 vCPUs (AMD EPYC).", "r²SCAN+U single point with Berry-phase polarisation, 31 runs (60 atoms, 45 k-points, spin-polarised): 8.2 to 24 min each on 16 vCPUs, summing to 9.0 h.", "HSE06 single point (60 atoms, 6 k-points, spin-polarised): 79 s on 16 vCPUs (AMD EPYC).", "HSE06 DFPT permittivity and Born charges with their ground state (60 atoms, 6 k-points, spin-polarised): 2.0 h on 32 vCPUs (AMD EPYC).", "PBEsol+U single point (60 atoms, 12 k-points, spin-polarised): 41 s on 4 vCPUs (AMD EPYC).", "PBEsol+U single point, 2 runs (60 atoms, spin-polarised): 31 s (48 k-points) and 41 s (60 k-points) on 16 vCPUs (AMD EPYC).", "PBEsol+U single point with band energies, 6 runs (60 atoms, spin-polarised): from 38 s (48 k-points, bands at 7 k-points) to 80 s (48 k-points, bands at 37 k-points) on 16 vCPUs (AMD EPYC), summing to 5.6 min.", "PBEsol+U DFPT permittivity and Born charges with their ground state (60 atoms, 6 k-points, spin-polarised): 9.8 min on 16 vCPUs (AMD EPYC).", "PBEsol+U DFPT permittivity and Born charges with their ground state (60 atoms, 24 k-points, 64-point k-mesh for the field's response in a reduced basis, spin-polarised): 16 min on 32 vCPUs (AMD EPYC).", "PBEsol+U relaxation (60 atoms, 12 k-points, spin-polarised, 7 steps): 27 s on 16 vCPUs (AMD EPYC).", "PBEsol+U DFPT Γ-point phonons, permittivity and Born charges with their ground state (60 atoms, 24 k-points, 64-point k-mesh for the field's response in a reduced basis, spin-polarised): 2.8 h on 32 vCPUs (AMD EPYC).", "Together these used 348 vCPU-hours."]}}